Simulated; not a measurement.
{"defect": "a dangling bond on Si, backed by three Si", "passivant": "Sb in place of the Si", "place": "0.8 Å into the Si₀.₇₅Ge₀.₂₅ from interface 2, strained Si₀.₇₅Ge₀.₂₅(001) under SiO₂", "stack": "SiO₂ on strained Si₀.₇₅Ge₀.₂₅(001)", "series": ["one dangling bond's passivants (at H110, a dangling bond on Si, backed by three Si) in a stack of SiO₂ on strained Si₀.₇₅Ge₀.₂₅(001), by the passivant", "Sb in place of the Si on the dangling bonds in a stack of SiO₂ on strained Si₀.₇₅Ge₀.₂₅(001)", "Sb in place of the X (X is the site's own atom), at the dangling bond that H110 leaves in a stack of SiO₂ on Si(001) (model 3), and in stacks of the same bonding, by the channel's share of Ge"], "model": "The clean cell has 208 atoms and is 10.9 × 10.9 Å in the plane. It repeats 18 Å of Si₀.₇₅Ge₀.₂₅ and 12 Å of amorphous SiO₂, with no vacuum. In the plane the Si₀.₇₅Ge₀.₂₅ has r²SCAN's lattice constant of Si (a = 5.444 Å). The alloy is ordered, but its atoms that bond to the film's anions are all Si, and so are those that bear H. Its band edges are those of a 16-atom cell of another order, which in r²SCAN lay within 0.06 eV (about 10% of the gap) of the mean of six random 64-atom ones. The film is one small, fully bonded network of about 2.2 g/cm³, which stands in for the glass. The channel's atoms with one, two and three bonds to O number 2, 5 and 2 at interface 1, and 2, 5 and 0 at interface 2. The cell has the bonds of a model of SiO₂ on Si(001). That is one of 48 networks that were annealed by switching bonds under a model of springs, with six H atoms on chosen sorts of site. The learned potential PET-MAD relaxed the lowest, and r²SCAN chose among eight for a low energy, a clean gap, a small field in the channel and a usual density. The cell was aged until 47 anneals and pushes with PET-MAD proposed nothing that r²SCAN put 0.01 eV lower. r²SCAN then relaxed its atoms and its period. A real interface has many local structures, and this is only one. The disorder of so small a cell leaves a built-in field of about 0.5 V/nm in the film, in HSE06, which shifts its levels with depth. The alloy's order has two planes of pure Si and two of half Ge in turn, which a trend with depth will follow. The three planes beside interface 2 have no Ge.", "method": "Plane-wave PAW DFT in our DFT code, with waves that fade out about a cutoff of 510 eV and end at 561, the one k-point (¼, ¼, ¼) and 0.01 eV of Gaussian smearing. The meta-GGA r²SCAN and the screened hybrid HSE06 each relaxed all the atoms, at a fixed lattice. The learned potential PET-MAD, which knows no charge, relaxed 12 starts of the bare defect and 16 with the passivant, and proposed their forms. Rough neutral single points, and then the relaxed states' orbitals, suggested which charges could be stable with the Fermi level between about -1.6 and 2.5 eV on HSE06's scale below. No charge past ±4 was tried, nor past ±2 in a cell that differs from the clean one only by an O atom or an added H. r²SCAN relaxed the likeliest forms, and any that were built by rule, with the charge +1, 0 or −1 when bare and +2, +1, 0, −1 or −2 with the passivant. HSE06 relaxed the lowest of them, and further starts. Each charge's lowest state was then solved again with a free spin and a search for lower electronic states. A charge counts only if it stays at the defect, and its periodic images are removed by this study's own solution of Komsa and Pasquarello's model for layered dielectrics. The single points are only of the charges that HSE06 holds. So small a cell can't show a shallow level. A layer's band edges are calculated apart, in the same functional on a k-mesh, and lined up by the potential at its inner atoms. They are the bulk material's, and lack a thin layer's confinement, though a monolayer's are those of the lone sheet. A crystal's have r²SCAN's shift from spin–orbit coupling, which nothing else has, and a glass's lie in the tails of its bands. No energy has vibrations or temperature.", "known_errors": "Against 10 measured activation energies of H₂'s reaction with dangling bonds and of the H's loss, with zero-point terms, HSE06 was 0.35 eV off on average (16% of their size). That missed our marks, but beat predicting no change between like cases. The others' mean misses were: HISS 0.36 eV (17%), r²SCAN 0.39 eV (18%). At the Si and Ge of a channel, its barriers counted from H₂ in the gas were on average 0.33 eV too low (21%), and its energies to free an H atom 0.48 eV too high (18%). Some of the measured barriers count from H₂ dissolved in the oxide, which could move that first error by 0.1 eV (6%) either way. Those are all in Si, SiGe, SiC or SiO₂, and no other material's, passivant's or step's energy was checked. r²SCAN's anharmonic X–H stretches were on average 2.6% from 12 measured ones, some of them on free surfaces. That failed our check, as it did no better between like cases than predicting no change. Against 10 measured levels of dangling bonds at Si and SiC under SiO₂, HSE06 was 0.58 eV off on average (28% of the gap). That failed our check, as it did no better between like cases than predicting no change. On Si its +1/0 levels were on average 0.31 eV too low (28%), and its 0/−1 levels 0.13 eV too high (12%). On SiC those of a C adatom over a second-layer C, which may not be the measured centre, were 2.01 eV too high (62%). Against 46 measured levels of main-group defects in bulk crystals, placed in the middle of such stacks' channels, HSE06 gave a value for 43, and was 0.13 eV off on average (7% of the gap). That missed our marks, but beat predicting no change between like cases. Against 24 measured levels of transition metals placed likewise, HSE06 was 0.18 eV off on average (13% of the gap). That passed our check. Against 9 measured levels in insulators, which are less surely assigned, HSE06 gave a value for 7, and was 0.54 eV off on average (8% of the insulator's calculated gap), mostly too low. That missed our marks, but beat predicting no change between like cases. Against 36 measured valence offsets at insulators, HSE06 was 0.73 eV off on average (36% of their size), mostly too low. That missed our marks, but beat predicting no change between like cases. HSE06's isotropic hyperfine couplings were a median of 22% from 9 measured ones. That missed our marks, but beat predicting no change between like cases. A 4×4 k-mesh moved r²SCAN's formation energies of seven defects by up to 0.03 eV (about 1%) in a stack on Si that is 12 Å wide, and a Si vacancy's by 0.18 eV (about 5%) in one of 11 Å. The search for forms had one round unless the method says two, and it can miss a lower one, above all in a glass. After one round, a harder search put some charge over 0.1 eV lower in r²SCAN in 18 of 70 random defects, by 0.55 eV on average (19% of those formation energies) and up to 1.3. After two, a third round did so in 8 of 50 others, by 0.47 eV on average (23% of those formation energies) and up to 1.0. A state with fewer than two unpaired electrons had our DFT code's light search for lower electronic states, and its standard one lowered none of 180 such states. In 139 defects, VASP's r²SCAN levels on the same structures differed by 0.02 eV on average (0.8% of the first layer's HSE06 gap). In 73 cases drawn at random, a wider search from another seed found a passivated form over 0.1 eV lower in r²SCAN for 21, by up to 3.44 eV (74% of its binding energy). In 69 cases, VASP's r²SCAN binding energy on the same structures differed by 0.03 eV on average (0.5%).", "notes": ["Bare: At a level outside the gap of Si₀.₇₅Ge₀.₂₅, one of the two charges would in time give its carrier to those bands. It stays at the defect here, since this thin cell's gap is wider or its own atoms hold it.", "With the passivant: Other charges were tried only in r²SCAN, which gave none that HSE06 took up. This cell can't show a shallow level."], "conventions": "Edges, levels and orbitals count from each functional's own valence edge of Si₀.₇₅Ge₀.₂₅, where that layer comes nearest to the bare defect. A built-in field makes that edge vary with depth, which moves any energy that changes the charge. A binding energy is what it takes to remove the passivant, and a reaction energy is negative where passivation gives energy off. A solid element has its r²SCAN structure, a dense k-mesh, and no spin unless it's Cr, Mn, Fe, Co or Ni. An energy at an edge or at mid-gap has the Fermi level there in Si₀.₇₅Ge₀.₂₅, and each defect in its lowest held charge. Atoms keep their numbers in the clean stack, added ones follow those, and z runs across the layers. Each near atom is at its periodic image nearest the defect, so a bond may cross the cell's edge. An IAO charge is an atom's charge in our DFT code's intrinsic atomic orbitals.", "band_edges_eV": {"HSE06": {"Si₀.₇₅Ge₀.₂₅": {"valence": 0.0, "conduction": 0.91}, "amorphous SiO₂": {"valence": -4.39, "conduction": 3.08}}, "HISS": {"Si₀.₇₅Ge₀.₂₅": {"valence": 0.0, "conduction": 1.17}, "amorphous SiO₂": {"valence": -4.91, "conduction": 3.64}}, "TASK": {"Si₀.₇₅Ge₀.₂₅": {"valence": 0.0, "conduction": 0.84}, "amorphous SiO₂": {"valence": -4.13, "conduction": 4.37}}, "r²SCAN": {"Si₀.₇₅Ge₀.₂₅": {"valence": 0.0, "conduction": 0.57}, "amorphous SiO₂": {"valence": -3.77, "conduction": 2.59}}, "G₀W₀ from HSE06, in the bulk crystal, on HSE06's scale, with no like correction to the defect's levels": {"known_error": "G₀W₀'s edges aren't shown to be better than the hybrids'. It has no vertex terms or vibrations, its gap of Si is 1.41 eV, or 26% over the 1.12 measured at room temperature, and a start from r²SCAN made seven crystals' gaps 6 to 15% narrower.", "Si₀.₇₅Ge₀.₂₅": {"valence": -0.55, "conduction": 0.63}}}, "reaction_energy_at_mid-gap_eV": {"exchanging atoms with rhombohedral Sb and Si": {"HSE06": -1.05, "HISS": -1.14, "r²SCAN": -1.04}}, "effect on the gap of Si₀.₇₅Ge₀.₂₅": {"bare, it has a deep level in the gap; with the passivant, it is neutral across the gap": ["HSE06", "HISS", "r²SCAN"]}, "lowest_held_charges_as_the_Fermi_level_rises_through_that_gap": {"bare": {"HSE06": ["0", "−1"], "HISS": ["0", "−1"], "TASK": ["0", "−1"], "r²SCAN": ["0", "−1"]}, "passivated": {"HSE06": ["0"], "HISS": ["0"], "r²SCAN": ["0"]}}, "charge_transition_levels_eV": {"bare": {"+1/0": {"HSE06": -0.31, "HISS": -0.24, "TASK": -0.58}, "0/−1": {"HSE06": 0.68, "HISS": 1.0, "TASK": 0.53, "r²SCAN": 0.44}}, "passivated": "No deep level was found."}, "agreement_of_the_functionals": {"all_give_the_reaction_with_the_elements_one_sign": true, "all_give_one_effect_on_the_gap": true}, "bare_at_mid-gap_in_HSE06": [{"charge": "0", "net_spin_moment_mu_B": 1, "atoms": [{"atom": "Si7", "bonds_angstrom": {"Si15": 2.346, "Si16": 2.351, "Si8": 2.411}, "bond_angles_degrees": [109.3, 109.7, 110.1], "iao_charge": -0.02, "iao_charge_in_the_clean_stack": 0.1}], "largest_move_of_a_host_atom_angstrom": {"within 5 Å": 0.09, "beyond": 0.06}, "hirshfeld_spins": {"Si7": 0.56}, "hyperfine_couplings_MHz": [{"atom": "Si7", "isotope": "Si-29", "isotropic": -278.1, "principal_values": [-415.8, -210.5, -208.0]}, {"atom": "Si23", "isotope": "Si-29", "isotropic": -43.3, "principal_values": [-47.4, -42.2, -40.4]}, {"atom": "Si24", "isotope": "Si-29", "isotropic": -38.6, "principal_values": [-42.5, -37.6, -35.8]}, {"atom": "Si8", "isotope": "Si-29", "isotropic": -15.1, "principal_values": [-25.7, -10.8, -8.6]}], "localised_orbitals": [{"eV": -0.5, "spin": "up", "filling": 1.0, "share_on_the_near_atoms": 0.47, "largest_shares": {"Si7": 0.24}}, {"eV": 0.91, "spin": "down", "filling": 0.0, "share_on_the_near_atoms": 0.67, "largest_shares": {"Si7": 0.34, "Si8": 0.06}}], "included_correction_for_periodic_images_eV": 0.0}], "passivated_in_HSE06": [{"charge": "0", "net_spin_moment_mu_B": 0, "atoms": [{"atom": "Sb209", "bonds_angstrom": {"Si15": 2.595, "Si16": 2.608, "Si8": 2.627}, "bond_angles_degrees": [96.4, 98.5, 98.8], "iao_charge": 0.09}], "new_bonds_angstrom": {"Si8–Sb209": 2.63, "Si15–Sb209": 2.6, "Si16–Sb209": 2.61}, "largest_move_of_a_host_atom_angstrom": {"within 5 Å": 0.11, "beyond": 0.17}, "included_correction_for_periodic_images_eV": 0.0, "near_atoms_angstrom": {"Sb209": [0.0, 0.0, 0.0], "Si15": [-1.83, 0.91, 1.6], "Si16": [0.94, -1.8, 1.64], "Si8": [1.82, 1.86, 0.37], "O175": [-2.17, -2.13, -0.72], "O185": [2.08, 2.35, -1.19], "O186": [-0.34, -2.12, -2.61], "Si128": [-1.91, -2.04, -2.33], "O146": [2.25, -1.44, -2.68], "Si23": [-0.53, 2.24, 3.02], "Si24": [2.31, -0.48, 3.0], "O167": [-2.55, -0.66, -2.89], "Si4": [-3.46, 2.02, 0.28], "O161": [-2.8, 2.72, -1.05], "Si11": [3.61, 0.9, 1.59], "Si14": [0.9, 3.56, 1.72], "Si6": [2.05, -3.53, 0.49]}}], "charges_tried_and_not_held_with_the_passivant": {"r²SCAN": {"+2": "a hole lay in the stack's own filled states, wholly or in part", "+1": "a hole lay in the stack's own filled states, wholly or in part", "−1": "an electron lay in the stack's own empty states, wholly or in part", "−2": "an electron lay in the stack's own empty states, wholly or in part"}}, "run_times": ["r²SCAN relaxation in our DFT code, 10 runs (207 to 208 atoms): 37 to 139 s each on 16 vCPUs (AMD EPYC).", "search of the defect's forms with the learned potential PET-MAD, 2 runs (207 atoms): 106 to 251 s each on 16 vCPUs (AMD EPYC).", "r²SCAN single point with a search for lower states in our DFT code, 6 runs (207 to 208 atoms): 78 to 236 s each on 16 vCPUs (AMD EPYC).", "r²SCAN rough single points on the proposed forms in our DFT code, 3 runs (207 atoms): 37 to 62 s each on 16 vCPUs (AMD EPYC).", "HSE06 relaxation in our DFT code, 3 runs (207 to 208 atoms): 174 to 420 s each on 16 vCPUs (AMD EPYC).", "HSE06 single point with a search for lower states in our DFT code, 2 runs (207 to 208 atoms): 30 to 34 s each on one H100.", "HSE06 relaxation in our DFT code (207 atoms): 17 s on one H200.", "HSE06 single point with a search for lower states in our DFT code, 3 runs (207 atoms): 27 to 39 s each on one H200.", "HISS single point with a search for lower states in our DFT code, 4 runs (207 to 208 atoms): 49 to 67 s each on one H200.", "TASK single point with a search for lower states in our DFT code, 4 runs (207 to 208 atoms): 84 to 272 s each on 16 vCPUs (AMD EPYC).", "r²SCAN relaxation in our DFT code, 7 runs (207 atoms): 11 to 26 s each on one H100.", "r²SCAN single point with a search for lower states in our DFT code (207 atoms): 11 s on one H100.", "HSE06 relaxation in our DFT code (207 atoms): 23 s on one H100.", "HISS single point with a search for lower states in our DFT code (207 atoms): 45 s on one H100."]}